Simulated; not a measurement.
{"formula": "Hf2SnC", "space_group": "P6_3/mmc", "property": "the elastic constants, and the bulk, shear and Young's moduli", "method": {"name": "small strains, starting from the crystal as relaxed in LAK", "program": "VASP 6.6.1", "run_in": "LAK", "as_run": ["VASP strained the relaxed crystal, in LAK."], "in_general": "The cell is strained slightly along each independent direction, its atoms are relaxed, and the elastic constants are read from the stresses, in the ground state's own method and magnetic order. The moduli are Hill's means for a dense polycrystal at 0 K. They say how a perfect crystal gives at first, and nothing of when it yields or breaks. Our DFT code, VASP or ABINIT gives the forces and stresses, and our own scripts fit the constants to them. Outside our DFT code they also relax the atoms, and they correct VASP's stress for its cutoff."}, "notes": ["VASP strained the relaxed crystal, in LAK."], "structure": {"cell": {"a": 3.367, "c": 14.523}, "sites": [["Hf", "4f", "1/3", "2/3", 0.5845], ["Sn", "2c", "1/3", "2/3", 0.25], ["C", "2a", 0, 0, 0]], "relaxed_in": "LAK", "starting_structure": "a calculated one from the Materials Project"}, "values": {"bulk_modulus_in_GPa": 144, "shear_modulus_in_GPa": 94, "Young's_modulus_in_GPa": 231}, "notes_on_the_results": {"notes": ["Elastic constants in GPa (atoms relaxed under strains of about 2%, x along a and y in the plane of a and b): C₁₁ = 254, C₁₂ = 65.1, C₁₃ = 98.8, C₃₃ = 264, C₄₄ = 104.", "A polycrystal, by Hill's mean: bulk modulus 144 GPa, shear modulus 93.6 GPa, Young's modulus 231 GPa, Poisson's ratio 0.23."]}, "run_times": {"this_calculation": ["The learned potential PET-OMat, finite-difference Hessian to precondition DFT's relaxation, 4 runs (8 atoms): 8 to 9 s each on 4 vCPUs (AMD EPYC), summing to 35 s.", "VASP, LAK relaxation in a fixed cell for the elastic constants, 2 runs (8 atoms, 2,000 k-points): 10 min (4 steps) and 13 min (5 steps) on 16 vCPUs (AMD EPYC).", "VASP, LAK relaxation in a fixed cell for the elastic constants, 2 runs (8 atoms, 2,000 k-points, 5 steps): 31 to 48 min each on 32 vCPUs (AMD EPYC).", "Together these used 48 vCPU-hours."]}}